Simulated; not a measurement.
{"formula": "KBeP", "space_group": "C2/m", "property": "relaxed structure and formation energy", "method": {"name": "r²SCAN", "program": "dft", "known_error": "On compounds other than oxides and halides in our tests, it missed measured formation enthalpies by 0.06 eV per atom and volumes by 1.6% on average. Its competing phases and elements may have used any of our builds. Put on one zero, their energies agreed within 0.13 meV per atom in nine of ten, but about one magnetic run in fifty ended in another state."}, "notes": ["A learned potential took the relaxation's first steps, and DFT finished it. No distortion of lower symmetry was looked for, except any that an order of spins or orbitals brings, so the crystal may be unstable against one.", "The hull is built from a list of measured and predicted phases of these elements, in the same method. Most of those were relaxed by a learned potential and then loosely by DFT, which in a few left the potential's cell as it was.", "The formation energy is relative to bcc K, hcp Be and black P (measured enthalpies usually start from red P or else from white P, which lies higher).", "The gap in r²SCAN is typically 20 to 30% too narrow, by our tests."], "caution": "Some of these results are doubtful; see the notes after them.", "structure": {"cell": {"a": 12.736, "b": 3.712, "c": 5.964, "beta": 105.2}, "sites": [["K", "4i", 0.0887, 0, 0.3119], ["Be", "4i", 0.215, 0, 0.9145], ["P", "4i", 0.359, 0, 0.1994]], "relaxed_in": "r²SCAN", "before_relaxation": {"source": "a calculated one from the Alexandria database", "space_group": "C2/m", "cell": {"a": 12.787, "b": 3.72, "c": 6.047, "beta": 105.62}, "sites": [["K", "4i", 0.0902, 0, 0.3136], ["Be", "4i", 0.215, 0, 0.916], ["P", "4i", 0.3591, 0, 0.2001]]}}, "values": {"formation_energy_eV_per_atom": -0.593, "energy_above_hull_meV_per_atom": 0, "cohesive_energy_eV_per_atom": 3.27, "band_gap_eV": 2.35, "gap_is_direct": false, "least_direct_gap_eV": 2.5, "density_g_per_cm3": 1.93, "volume_Å3_per_atom": 22.67, "magnetic_order": "none", "dimensions_of_bonding": 3, "is_polar": false, "nearest_neighbours_Å": {"Be–P": 2.11, "K–Be": 3.19}, "neighbours": {"K": "5 Be at 3.19 to 3.75 Å, 7 P at 3.37 to 3.78 Å and 4 K (1 at 3.58, 2 at 3.71 and 1 at 3.81 Å)", "Be": "3 P (2 at 2.11 and 1 at 2.15 Å), 2 Be at 2.19 Å and 5 K at 3.19 to 3.75 Å [2 more Be at 3.71 Å]", "P": "3 Be (2 at 2.11 and 1 at 2.15 Å) and 7 K at 3.37 to 3.78 Å"}, "lowest_mixture_of_other_formulas": [{"formula": "KBe4P3", "space_group": "P4/mmm", "share_of_atoms": 0.533, "formation_energy_eV_per_atom": -0.475, "structure_is_from": "Alexandria"}, {"formula": "K4BeP2", "space_group": "R-3m", "share_of_atoms": 0.467, "formation_energy_eV_per_atom": -0.519, "structure_is_from": "the Materials Project"}], "energy_above_that_mixture_meV_per_atom": -97}, "notes_on_the_results": {"notes": ["Through its 3 P, Be shares edges with 2 Be, and corners with 2 Be (Be–P–Be 123°). That count leaves out K.", "Another structure of this formula, one from OQMD in space group Pnma, lies 2 meV per atom below the crystal, which counts as a tie, and has nearly the same volume.", "No moments survive from a start with parallel spins.", "The band gap is indirect, from the zone-boundary point k = (1, 0, 0) to a point near k = (0.29, 0.47, 0.11). The least direct gap lies at a point near k = (0.32, 0, −0.12). Here k is in the reciprocal axes of the conventional cell."]}, "run_times": {"relaxation_and_ground_state": ["The learned potential PET-MAD, first guess at the structure, which DFT may not use (6 atoms): 12 s on 4 vCPUs (Intel Xeon).", "r²SCAN single point, 2 runs (6 atoms): 8 s (72 k-points, spin-polarised) and 10 s (336 k-points) on 4 vCPUs (Intel Xeon).", "r²SCAN relaxation (6 atoms, 72 k-points, 5 steps): 9 s on 4 vCPUs (Intel Xeon).", "r²SCAN single point with band energies, 4 runs (6 atoms, 72 k-points): from 8 s (bands at 67 k-points) to 11 s (bands at 141 k-points) on 4 vCPUs (Intel Xeon), summing to 36 s.", "Together these used 5.0 vCPU-minutes."]}}